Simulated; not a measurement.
{"formula": "K4BeP2", "space_group": "R-3m", "property": "point defect", "of": {"defect": "Ba on K's site", "site": ["K", "6c", 0, 0, 0.2085]}, "method": {"name": "HSE06 supercell at one k-point, with the atoms held where r²SCAN+rVV10 left them after a search in PBEsol, and corrected for its size", "program": "VASP 6.6.1, with our DFT code for the band gap and the permittivities, and pydefect 0.10.1 for the correction"}, "notes": ["Charges from +1 to −1 were calculated, in a supercell of 56 atoms whose images lie 11.1 Å apart. There, at one mean-value k-point, away from Γ, VASP relaxed twelve defect structures with PBEsol, and then, with r²SCAN+rVV10, the best at each charge that the defect held. A relaxation stops, often at its first step in the second functional, once it is predicted to gain under 4 meV more in the first or 8 meV in the second, and that gain is counted. One that runs out of steps may have up to 50 meV left. The size correction (after Kumagai and Oba) uses a static permittivity of 6.4 to 10.0 by axis. Of two sites it is on the one that is lowest at a charge of +1, by 0.18 eV in PBEsol. Its other charges were started only there, and on another site its levels may differ.", "Only the nearest neighbours are listed, so longer bonds may be left out.", "A shallow level's depth isn't the hybrid's own, since the model takes its mass and permittivity from the study in r²SCAN.", "The remaining notes are on the crystal's structure and ground state.", "The gap in r²SCAN+rVV10 is typically 20 to 30% too narrow, by our tests."], "caution": "Some of these results are doubtful; see the notes after them.", "values": {"host_band_gap_eV": 1.89, "stable_charges": [1, 0], "further_charges_may_be_stable": true, "transition_levels": [{"charges": "+1/0", "above_valence_band_eV": 1.81, "below_conduction_band_eV": 0.08, "kind": "shallow donor"}]}, "structure": {"cell": {"a": 5.529, "c": 25.056}, "sites": [["K", "6c", 0, 0, 0.2085], ["K", "6c", 0, 0, 0.3761], ["Be", "3a", 0, 0, 0], ["P", "6c", 0, 0, 0.0791]], "relaxed_in": "r²SCAN+rVV10", "starting_structure": "a measured one from the Crystallography Open Database"}, "ground_state": {"method": "r²SCAN+rVV10", "program": "our DFT code", "energy_above_hull_meV_per_atom": 0, "magnetic_order": "none"}, "notes_on_the_results": {"notes": ["VASP then ran HSE06 on two of the defect's structures and on the perfect cell, with the atoms held. Those are the states that were stable in r²SCAN or might become so, and the hybrid hasn't tested any other charge. The valence-band top is the perfect cell's highest level, moved by r²SCAN's step from its k-point to the true top, and the gap of 1.9 eV is HSE06's by our DFT code.", "As the Fermi level rises through the gap, the defect's charge goes from +1 to 0. (+1/0) is shallow: no deeper state of its electron was found, and a hydrogen-like model with a calculated band mass of 0.33 free-electron masses binds it by roughly 0.081 eV. No negative state was found to be stable in the gap.", "Counting from the valence-band top, the study from r²SCAN+rVV10's energies, in the same gap, has (+1/0) shallow, about 0.081 eV from the conduction-band bottom by a hydrogen-like model.", "At a charge of +1, it has 4 P at 3.15 to 3.30 Å and 6 K at 3.93 to 3.98 Å, where K had 4 P at 3.24 to 3.39 Å and 6 K at 3.81 Å.", "At a charge of −1 the extra electrons spread widely from each of the search's usual starting structures that settled in PBEsol, whose conduction band lies too low. So four distorted starting structures were relaxed again at a k-point where that band lies 0.26 eV higher. None gave a settled structure with those electrons localised in the gap. A DX centre isn't ruled out."], "on_the_method": {"known_error": "Twenty donors' levels were 0.13 eV from measured ones on average, but the eight deeper than 0.1 eV were 0.3 off and the worst 1.2."}}, "run_times": {"this_property": ["Our DFT code, r²SCAN single point, 2 runs (7 atoms): 3 s (49 k-points) and 6 s (196 k-points) on 4 vCPUs (AMD EPYC).", "Our DFT code, r²SCAN single point with band energies, 2 runs (7 atoms, 49 k-points): 3 s (bands at 9 k-points) and 7 s (bands at 36 k-points) on 4 vCPUs (AMD EPYC).", "Our DFT code, HSE06 single point with band energies (7 atoms, 49 k-points, bands at 1 k-point): 20 s on 16 vCPUs (Intel Xeon).", "Our DFT code, r²SCAN single point with band energies (7 atoms, 108 k-points, bands at 4 k-points): 5 s on 4 vCPUs (Intel Xeon).", "Our DFT code, r²SCAN DFPT Γ-point phonons, permittivity and Born charges with their ground state (7 atoms, 108 k-points, further k-points of its own for the field's response): 24 s on 16 vCPUs (Intel Xeon).", "pydefect, finite-size charge corrections, 12 runs: 2 s each on 4 vCPUs, summing to 24 s.", "Its runs, timed or not, include those on the perfect crystal, and the semilocal search for the defect's structures."]}}